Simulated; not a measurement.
{"formula": "La2SiO5", "space_group": "P2_1/c", "property": "lattice thermal conductivity", "of": {"temperature_K": 600}, "method": {"name": "the phonons' Boltzmann equation with three-phonon, four-phonon and isotope scattering, and wave-like tunnelling between branches, on forces from r²SCAN", "program": "The DFT code, phono3py 4.13 and FourPhonon 1.3, with our own scripts for the force constants", "known_error": "In our test of r²SCAN near 300 K on 7 crystals with such strongly damped phonons, it was typically a factor of 1.4 from the measured value, and mostly too low."}, "notes": ["The crystal is taken as perfectly ordered, and any mixing of its elements on one kind of site, as in a solid solution, would usually lower the conductivity, and greatly if their masses differ widely.", "The conductivity is a mean over directions, for the perfect lattice as it is at 0 K, whether or not that survives to this temperature.", "The force constants were fitted to the forces in 70 randomly displaced supercells, with Born charges found by perturbation theory with r²SCAN.", "The strongest bonds set the cubic forces' share, which says little of a loosely held atom.", "The carriers' medians are weighted by the heat that each mode carries, and that of the free path needn't be the product of the other two. These medians follow whichever modes still carry the heat, so more scattering can raise them.", "Branches are counted from the lowest at each wavevector.", "The phonons' mesh has 175 wavevectors, and a listed mode's share of the heat is that of all its equivalent wavevectors together. The modes nearest Γ also stand for the longer waves that the mesh misses, so their shares, and those of the lowest frequencies, depend on the mesh.", "Tunnelling between branches is in the conductivity, and is left out of the shares of the heat and of the medians. Tunnelling isn't calculated again for any figure in grains, with one isotope or without four-phonon scattering.", "The grains' walls are taken to scatter every phonon.", "Wavevectors q are in the reciprocal axes of the conventional cell.", "The remaining notes are on the crystal's structure and ground state.", "The gap in r²SCAN is typically 20 to 30% too narrow, by our tests."], "caution": "Some of these results are doubtful; see the notes after them.", "structure": {"cell": {"a": 9.307, "b": 7.591, "c": 7.023, "beta": 108.86}, "sites": [["La", "4e", 0.0106, 0.125, 0.233], ["La", "4e", 0.3895, 0.1566, 0.0947], ["Si", "4e", 0.299, 0.5755, 0.0421], ["O", "4e", 0.112, 0.1269, 0.9531], ["O", "4e", 0.1207, 0.6313, 0.9944], ["O", "4e", 0.2916, 0.0725, 0.3674], ["O", "4e", 0.3656, 0.0372, 0.7515], ["O", "4e", 0.4087, 0.7412, 0.0529]], "relaxed_in": "r²SCAN", "starting_structure": "a calculated one from the Materials Project"}, "values": {"conductivity_W_per_m_K": 1.9, "conductivity_by_axis_W_per_m_K": {"a": 1.8, "b": 1.7, "c": 2.0}, "principal_conductivities_W_per_m_K": [1.7, 1.8, 2.1], "isotopically_pure_conductivity_W_per_m_K": 1.9, "conductivity_in_100_nm_grains_W_per_m_K": 1.6, "lattice_thermal_diffusivity_mm2_per_s": 0.72, "isochoric_heat_capacity_MJ_per_m3_K": 2.57, "heat_carriers": {"median_free_path_nm": 15, "median_speed_km_per_s": 2.9, "median_lifetime_ps": 3.7, "percent_of_heat_capacity_that_carries_half_the_heat": 0.5}, "frequency_below_which_heat_is_carried_cm-1": {"50%": 50, "90%": 195}, "percent_of_heat_by_frequency_cm-1": {"0 to 50": 50, "50 to 100": 30, "100 to 150": 8, "150 to 200": 2, "200 to 250": 1, "250 to 300": 1, "300 to 350": 1, "350 to 400": 1, "400 to 450": 1, "over 450": 5}, "percent_of_heat_by_branch": {"1": 23, "2": 27, "3": 22, "4": 2, "5": 2, "6": 1, "7 to 96": 22}, "modes_that_carry_the_most_heat": [{"branch": 3, "at": "q = (0, 0, 1/7)", "equivalent_wavevectors": 2, "frequency_cm-1": 46, "speed_km_per_s": 6.3, "lifetime_ps": 8.6, "percent_of_heat": 4.4}, {"branch": 3, "at": "q = (1/5, 0, 0)", "equivalent_wavevectors": 2, "frequency_cm-1": 42, "speed_km_per_s": 5.3, "lifetime_ps": 9.8, "percent_of_heat": 3.9}, {"branch": 2, "at": "q = (1/5, 0, 0)", "equivalent_wavevectors": 2, "frequency_cm-1": 26, "speed_km_per_s": 3.4, "lifetime_ps": 18, "percent_of_heat": 2.9}, {"branch": 2, "at": "q = (0, 0, 1/7)", "equivalent_wavevectors": 2, "frequency_cm-1": 24, "speed_km_per_s": 3.4, "lifetime_ps": 19, "percent_of_heat": 2.7}, {"branch": 1, "at": "q = (0, 1/5, 0)", "equivalent_wavevectors": 2, "frequency_cm-1": 26, "speed_km_per_s": 2.9, "lifetime_ps": 17, "percent_of_heat": 2.7}, {"branch": 2, "at": "q = (0, 1/5, 0)", "equivalent_wavevectors": 2, "frequency_cm-1": 32, "speed_km_per_s": 3.5, "lifetime_ps": 12, "percent_of_heat": 2.5}, {"branch": 2, "at": "q = (1/5, 1/5, 0)", "equivalent_wavevectors": 4, "frequency_cm-1": 37, "speed_km_per_s": 3.2, "lifetime_ps": 8.5, "percent_of_heat": 2.4}, {"branch": 1, "at": "q = (0, 0, 1/7)", "equivalent_wavevectors": 2, "frequency_cm-1": 24, "speed_km_per_s": 3.3, "lifetime_ps": 15, "percent_of_heat": 2.2}], "heat_capacity_weighted_anharmonic_linewidth_percent_of_frequency": 5.4, "cubic_forces_at_classical_thermal_displacements_percent_of_harmonic": 20, "four_phonon_percent_of_heat_carrying_phonons_scattering": 10, "tunnelling_percent_of_conductivity": 34}, "ground_state": {"method": "r²SCAN", "program": "dft", "energy_above_hull_meV_per_atom": 0, "magnetic_order": "none"}, "notes_on_the_results": {"notes": ["The direction of the lowest principal value lies along b.", "The conductivity would be 9% higher without four-phonon scattering, and unchanged in the relaxation-time approximation.", "Our own correction for the longest sound waves, which phono3py's mesh samples poorly, gives 12% of the conductivity.", "At 600 K its phonons are strongly damped. Heat then also shifts their frequencies, which is left out, and can change the value by a third or more.", "A separate calculation of its harmonic spectrum, by frozen waves, found no imaginary mode at its own wavevectors.", "The remaining notes are on the crystal's structure and ground state.", "Learned potentials relaxed some other structures of this formula and put them higher, and DFT didn't calculate them, so one may still be lower."]}, "run_times": {"this_property": ["Drawing of randomly displaced supercells: 4 s on 4 vCPUs (AMD EPYC).", "r²SCAN single point, 74 runs: from 8 s (96 atoms, 2 k-points) to 62 s (160 atoms, 6 k-points) on 16 vCPUs, summing to 29 min.", "r²SCAN DFPT permittivity and Born charges with their ground state (32 atoms, 24 k-points, further k-points of its own for the field's response): 19 s on 16 vCPUs (AMD EPYC).", "phono3py and FourPhonon, phonon Boltzmann transport with three-phonon scattering and randomly sampled four-phonon processes, after a fit of force constants to given forces (32 atoms, 175 three-phonon q-points): 10 min on 16 vCPUs (AMD EPYC).", "Together these used 11 vCPU-hours."]}}